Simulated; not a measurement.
{"formula": "Y3Fe5O12", "space_group": "Ia-3d", "property": "the electronic and static permittivities, Born charges and optical vibrations at Γ", "method": {"name": "the dielectric response, starting from the crystal as relaxed in r²SCAN+D4", "program": "our DFT code", "run_in": "r²SCAN+D4, with HSE06's ε∞", "as_run": ["Our DFT code calculated the vibrations at Γ and the Born charges in r²SCAN+D4, from the forces and the Berry phases with atoms moved, for the relaxed crystal, in its magnetic order. Perturbation theory here doesn't take that functional with spin, so the electronic permittivity is HSE06's, on the same structure. In our tests HSE06's electronic permittivity was 5% below the measured one in MnO, and 7 to 25% below PBEsol+U's in four oxides."], "by_quantity": ["birefringence: HSE06, on the structure from r²SCAN+D4, of the electrons alone, at long wavelengths; in size", "electronic permittivity: HSE06, on the structure from r²SCAN+D4", "refractive index: HSE06, on the structure from r²SCAN+D4, of the electrons alone, at long wavelengths"], "in_general": "Perturbation theory gives the electronic permittivity and, except in most magnets, the Born charges. Where it can't take the ground state's functional, another stands in. Harmonic vibrations give the ions' part. Against measurements, r²SCAN's electronic permittivity was typically 5% off (HSE06's 2%), at worst 31% high or 66% low, and the top frequency 3%. Across 120 crystals, r²SCAN's static permittivity was typically 4% off below 20, and 21% above. Our DFT code gives the electrons' response and force constants. A repeat uses VASP. Our own scripts take slopes where runs give only forces or Berry phases, impose symmetry and sum rules, find the modes, and apply Gonze and Lee's formulas."}, "notes": ["Our DFT code calculated the vibrations at Γ and the Born charges in r²SCAN+D4, from the forces and the Berry phases with atoms moved, for the relaxed crystal, in its magnetic order. Perturbation theory here doesn't take that functional with spin, so the electronic permittivity is HSE06's, on the same structure. In our tests HSE06's electronic permittivity was 5% below the measured one in MnO, and 7 to 25% below PBEsol+U's in four oxides."], "values": {"electronic_permittivity": "4.61 (in HSE06, on the structure from r²SCAN+D4)", "static_permittivity": 17.1, "refractive_index": "2.146 (in HSE06, on the structure from r²SCAN+D4)", "birefringence": "0 (in HSE06, on the structure from r²SCAN+D4)", "lowest_optical_vibration_at_Γ_in_cm⁻¹": "97 (in r²SCAN+D4)", "highest_vibration_at_Γ_without_the_longitudinal_shift_in_cm⁻¹": "718 (in r²SCAN+D4)", "highest_vibration_at_Γ_with_the_longitudinal_shift_in_cm⁻¹": 725}, "structure": {"cell": {"a": 12.324}, "sites": [["Y", "24c", 0.125, 0, 0.25], ["Fe", "16a", 0, 0, 0], ["Fe", "24d", 0.375, 0, 0.25], ["O", "96h", 0.0273, 0.0569, 0.6504]], "relaxed_in": "r²SCAN+D4", "starting_structure": "a measured one from the Crystallography Open Database"}, "notes_on_the_results": {"notes": ["Electronic permittivity ε∞, with the ions held: 4.61. Well below the gap and above the vibrations, the mean gives a refractive index of 2.146.", "Born charges in e, as means over directions: Y +3.91, Fe1 +4.40, Fe2 +2.77 (principal values +2.40, +2.40 and +3.50), O −2.40 (principal values −3.24, −2.06 and −1.90).", "Static permittivity, with the ions free and the cell held: 17.1. Of the 12.5 that the ions add to the mean, 3.14 comes from the vibration at 299 cm⁻¹ (kinetic energy 60% O, 24% Fe and 16% Y), 2.12 from that at 316 cm⁻¹ (79% O and 19% Fe) and 1.20 from that at 140 cm⁻¹ (79% Y and 15% Fe). The lowest vibration that adds 0.1 or more is at 97 cm⁻¹ (63% Y, 24% Fe and 13% O), and adds 0.12. The polar vibrations' mean frequency, weighted by what each adds and taken over inverse squares, is 227 cm⁻¹.", "Optical vibrations at Γ, without the longitudinal shift, run from 97 to 718 cm⁻¹, and number 237. The lowest one's kinetic energy is 63% Y, 24% Fe and 13% O, and the highest one's 86% O and 14% Fe. With the field that a long polar wave brings, the highest frequency in any direction is 725 cm⁻¹, and that vibration's kinetic energy is 77% O and 20% Fe.", "For comparison, the crystal was relaxed again and calculated wholly in PBEsol, with a U of 3.5 eV on Fe, without dispersion forces. Its volume there is 0.2% larger. That gives a mean electronic permittivity of 5.88 and a static one of 18.2, with the lowest vibration at 95 cm⁻¹."]}, "run_times": {"this_calculation": ["Our DFT code, r²SCAN+D4 finite-difference Γ-point phonons with their ground state (80 atoms, 3×3×3 k-mesh, spin-polarised): 31 min on 16 vCPUs (AMD EPYC).", "Our DFT code, r²SCAN+D4 single point with Berry-phase polarisation, 12 runs (80 atoms, 3×3×3 k-mesh, spin-polarised): 6.4 to 32 min each on 16 vCPUs, summing to 4.4 h.", "Our DFT code, HSE06 single point (80 atoms, 2×2×2 k-mesh, spin-polarised): 22 min on 16 vCPUs (AMD EPYC).", "Our DFT code, HSE06 DFPT permittivity and Born charges with their ground state (80 atoms, 2×2×2 k-mesh, spin-polarised): 2.5 h on 32 vCPUs (Intel Xeon).", "Our DFT code, PBEsol+U single point, 2 runs (80 atoms, spin-polarised): 54 s (4×4×4 k-mesh) and 82 s (3×3×3 k-mesh) on 16 vCPUs.", "Our DFT code, PBEsol+U relaxation (80 atoms, 3×3×3 k-mesh, spin-polarised, 4 steps): 96 s on 16 vCPUs (AMD EPYC).", "Our DFT code, PBEsol+U single point with band energies, 3 runs (80 atoms, 4×4×4 k-mesh, spin-polarised): from 84 s to 2.9 min (both of those: bands at 8 k-points) on 16 vCPUs, summing to 5.8 min.", "Our DFT code, PBEsol+U DFPT Γ-point phonons, permittivity and Born charges with their ground state (80 atoms, 3×3×3 k-mesh, 4×4×4 k-mesh for the field's response in a reduced basis, spin-polarised): 47 min on 32 vCPUs (AMD EPYC).", "Together these used 192 vCPU-hours."]}}